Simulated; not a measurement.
{"formula": "NaCuI2Br6", "space_group": "P-1", "property": "Bader charges", "method": {"name": "r²SCAN+rVV10, with Bader's analysis of the density", "program": "our DFT code", "known_error": "In our tests on over 100 crystals, our DFT code's and VASP's mean charges of an element differed by 0.01 e in the median, and by about 0.3 e at most, in perchlorates, where our DFT code's match a calculation with all the electrons."}, "notes": ["Sites are numbered by element in the order of the structure's list, and are given only where an element's atoms differ by 0.05 e or more.", "A Bader charge is not an oxidation state: in a salt it's usually smaller, and in an alloy it also counts how the atoms share the space.", "Our own script averages the atoms' charges, and gives any maximum of the density on a bond between two like atoms of a non-metal or metalloid to those atoms.", "The values leave out spin–orbit coupling.", "The remaining notes are on the crystal's structure and ground state.", "r²SCAN+rVV10 puts Cu's and Ag's filled d levels too high, so such a compound's gap is typically 1 to 2 eV too narrow, and can close.", "With spin–orbit coupling a gap in r²SCAN+rVV10 is usually too narrow, so it needn't be nearer the real one than the gap without."], "values": {"mean_charges_e": {"Na": 0.87, "Cu": 0.81, "I": 0.25, "Br": -0.36}, "charges_of_unlike_sites_e": {"Br1": -0.26, "Br2": -0.44, "Br3": -0.39}, "mean_basin_volumes_Å3": {"Na": 10.1, "Cu": 12.7, "I": 39.6, "Br": 34.8}}, "structure": {"cell": {"a": 6.196, "b": 7.287, "c": 8.117, "alpha": 104.32, "beta": 111.33, "gamma": 102.51}, "sites": [["Na", "1a", 0, 0, 0], ["Cu", "1g", 0, 0.5, 0.5], ["I", "2i", 0.3273, 0.7387, 0.1654], ["Br", "2i", 0.125, 0.7831, 0.4177], ["Br", "2i", 0.1926, 0.3135, 0.3647], ["Br", "2i", 0.498, 0.2745, 0.0883]], "relaxed_in": "r²SCAN+rVV10", "starting_structure": "a calculated one from the Alexandria database"}, "ground_state": {"method": "r²SCAN+rVV10", "program": "our DFT code", "energy_above_hull_meV_per_atom": 75, "magnetic_order": "none"}, "notes_on_the_results": {"notes": ["The remaining notes are on the crystal's structure and ground state.", "The crystal's relaxation began in space group P1 with 10 atoms in the primitive cell, and ended within 0.03 Å of the higher symmetry of space group P-1.", "Spin–orbit coupling takes the ground state's density of states at the Fermi level from 0.00 to 0.22 per eV per atom."]}, "run_times": {"this_property": ["Our DFT code, r²SCAN+rVV10 single point with Bader charges (10 atoms, 150 k-points): 33 s on 16 vCPUs (Intel Xeon)."]}}